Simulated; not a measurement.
{"formula": "Ag5Bi2O6", "space_group": "P-31m", "property": "relaxed structure and formation energy", "method": {"name": "r²SCAN", "program": "dft", "known_error": "On oxides and halides in our tests, it missed measured formation enthalpies by 0.07 eV per atom and volumes by 1% on average. Its competing phases and elements may have used any of our builds. Put on one zero, their energies agreed within 0.13 meV per atom in nine of ten, but about one magnetic run in fifty ended in another state."}, "notes": ["A learned potential took the relaxation's first steps, and DFT finished it. No distortion of lower symmetry was looked for, except any that an order of spins or orbitals brings, so the crystal may be unstable against one.", "The values with spin–orbit coupling rest on a further run, with no atom moved and the spins started along c. All the others leave it out. In our tests on four compounds of Pb, formation energies lay 0.12 eV per atom below measured enthalpies on average without the coupling, and 0.03 below with it.", "The hull is built from a list of measured and predicted phases of these elements, in the same method. Most of those were relaxed by a learned potential and then loosely by DFT, which in a few left the potential's cell as it was.", "In our tests the cohesive energies of 22 transition metals missed by 0.4 eV per atom on average, and a compound carries its elements' errors in proportion.", "Without spin–orbit coupling, which lowers free atoms of Tl, Pb, Bi and Po, the cohesive energy is too high.", "The states at the Fermi level are averaged over about 0.1 eV.", "A label such as Ag1 counts that element's sites, in the structure's order.", "The formation energy is relative to fcc Ag, rhombohedral Bi and O₂ molecules.", "Our list of phases has no other structure of this formula, so none was compared.", "Without a U, r²SCAN can turn an insulating oxide or halide with moments into a metal.", "r²SCAN can give a metal moments that are too large, or that the real one lacks, and can choose the wrong order."], "caution": "Some of these results are doubtful; see the notes after them.", "structure": {"cell": {"a": 6.085, "c": 6.436}, "sites": [["Ag", "2e", 0, 0, 0.2338], ["Ag", "3f", 0.5, 0, 0], ["Bi", "2d", "1/3", "2/3", 0.5], ["O", "6k", 0.3738, 0, 0.302]], "relaxed_in": "r²SCAN", "before_relaxation": {"source": "a calculated one, made by putting other elements into a structure from the Materials Project or the Crystallography Open Database and relaxing it with the learned potential PET-OMat", "space_group": "P-31m", "cell": {"a": 6.163, "c": 6.472}, "sites": [["Ag", "2e", 0, 0, 0.2315], ["Ag", "3f", 0.5, 0, 0], ["Bi", "2d", "1/3", "2/3", 0.5], ["O", "6k", 0.3714, 0, 0.302]]}}, "values": {"formation_energy_eV_per_atom": -0.583, "energy_above_hull_meV_per_atom": 19, "cohesive_energy_eV_per_atom": 3.35, "band_gap_eV": 0.0, "states_at_fermi_level_per_eV_per_atom": 0.32, "unenhanced_sommerfeld_coefficient_mJ_per_K2_per_mol_of_atoms": 0.75, "density_g_per_cm3": 8.47, "volume_Å3_per_atom": 15.88, "magnetic_order": "ferromagnetic", "kind_of_order_is_decided_in_this_method": false, "net_moment_μB_per_formula_unit": 0.45, "formation_energy_with_spin_orbit_eV_per_atom": -0.507, "band_gap_with_spin_orbit_eV": 0.0, "dimensions_of_bonding": 3, "is_polar": false, "nearest_neighbours_Å": {"Ag–O": 2.09, "Bi–O": 2.3}, "neighbours": {"Ag1": "3 O at 2.32 Å and 1 Ag at 3.01 Å [AgO₃, with angles of 116°]", "Ag2": "2 O at 2.09 Å (180° apart) and 4 Ag at 3.04 Å", "Bi": "6 O at 2.30 Å [BiO₆ octahedron, angles 81 to 96°]", "O": "2 Ag at 2.09 and 2.32 Å and 2 Bi at 2.30 Å"}, "shortest_distances_of_other_pairs_Å": {"Bi–Bi": 3.51, "Ag–Bi": 3.67}, "lowest_mixture_of_other_formulas": [{"formula": "Ag25Bi3O18", "space_group": "P-3", "share_of_atoms": 0.59, "formation_energy_eV_per_atom": -0.352, "structure_is_from": "the Materials Project"}, {"formula": "Bi4O7", "space_group": "P-1", "share_of_atoms": 0.282, "formation_energy_eV_per_atom": -1.197, "structure_is_from": "the Materials Project"}, {"formula": "Ag5BiO4", "space_group": "P2_1/c", "share_of_atoms": 0.128, "formation_energy_eV_per_atom": -0.448, "structure_is_from": "the Materials Project"}], "energy_above_that_mixture_meV_per_atom": 19}, "notes_on_the_results": {"notes": ["Through its 3 O, Ag1 shares corners with 3 Ag (Ag–O–Ag 101°) and 6 Bi. Through its 2 O, Ag2 shares corners with 2 Ag (Ag–O–Ag 101°) and 4 Bi. Through its 6 O, Bi shares edges with 3 Bi, and corners with 12 Ag.", "The magnetic order is undecided, since the lowest states are too close to rank with confidence.", "Its states at the Fermi level have no value with spin–orbit coupling, since the ground state and the further runs with it and without it don't all have the same net moment, which may or may not be the coupling's doing."]}, "run_times": {"relaxation_and_ground_state": ["The learned potential PET-MAD, first guess at the structure, which DFT may not use (13 atoms): 13 s on 4 vCPUs (AMD EPYC).", "r²SCAN single point, 7 runs (13 atoms): from 7 s (5×5×5 k-mesh, light settings) to 19 s (8×8×8 k-mesh) on 4 vCPUs (AMD EPYC), summing to 87 s.", "r²SCAN single point, 5 runs (spin-polarised): from 10 s (26 atoms, 75 k-points, light settings) to 30 s (26 atoms, 96 k-points, light settings) on 16 vCPUs (AMD EPYC), summing to 1.7 min.", "r²SCAN relaxation (13 atoms, 6×6×6 k-mesh, 5 steps): 11 s on 16 vCPUs (AMD EPYC).", "r²SCAN single point with band energies (13 atoms, 8×8×8 k-mesh, bands at 150 k-points, spin-polarised): 26 s on 16 vCPUs (AMD EPYC).", "r²SCAN single point with density of states (13 atoms, 5×5×5 k-mesh, 10×10×10 k-mesh for the density of states, spin-polarised): 13 s on 16 vCPUs (AMD EPYC).", "r²SCAN+SOC single point with density of states (13 atoms, 5×5×5 k-mesh, 10×10×10 k-mesh for the density of states): 40 s on 16 vCPUs (AMD EPYC).", "Together these used 57 vCPU-minutes."]}}